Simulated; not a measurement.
{"material": "amorphous Si₄₅B₃₀Ge₂₅ oxide", "family": "silicate glasses and oxynitrides", "design": {"base": "Si", "second": "Ge", "second_percent": 25, "third": "B", "third_percent": 30, "fourth": null, "fourth_percent": 0, "nitrogen": 0}, "nominal_atomic_percent": {"B": 10.53, "Ge": 8.77, "O": 64.91, "Si": 15.79}, "method": "The learned potential PET-MAD-S 1.6 cooled 6 melts of about 99 atoms (starting temperature 4100 to 4500 K) at 110 to 120 K/ps, with its pressure corrected to DFT's, to 45% of their starting temperature, and then to 300 K in a few ps. r²SCAN+rVV10 then relaxed each glass's atoms and volume at 0 K. Springs kept the hot anions from pairing. So fast a quench leaves more disorder than a real glass has, and the composition may really crystallise or unmix. VASP then calculated the cells in r²SCAN+rVV10 at one k-point, without spin. A cell counts as relaxed if no force is over 0.15 eV/Å. A learned potential proposes how the ions follow a strain or a field, and directions in which it slides are pinned. That can leave one cell's modulus a fifth too high. The moduli are Voigt's averages, an upper bound. Neighbours are counted within 1.32 times the cation's usual distance to its three nearest anions, and their means are over the cations. The mean bond length averages each kind of bond's median. The formation energy is from the elements' crystals and molecules, whose runs had their own cutoff and k-meshes, with no correction. The electrons' responses are plain r²SCAN's. The spectrum is of independent electrons on a finer mesh, with the empty bands raised by HSE06's shift. Tauc's line is fitted where α is 30,000 to 100,000 per cm, and no gap is given where it ends well below the cells' lowest transitions. The index is at 633 nm, from ε∞ in a finite field, with that spectrum's dispersion.", "check_against_measurements": {"summary": "Against measurements on dense films and bulk glasses of oxides and oxynitrides, this method's mean error, and its root-mean-square error in a change, were: density 1% low and 5% (45 cases); Young's modulus 18% low and 21% (29 cases); index 1% high and 3% (34 cases); dielectric constant κ 3% low and 37% (76 cases); Tauc gap 13% low and 23% (31 cases, and 1 with no value). Over amorphous materials of all sorts, they were 1% high and 2% for 50 bond lengths, and 1% high and 13% for 53 coordination numbers. No formation energy or thermal conductivity was compared.", "properties": {"density": {"bar": "met", "least_change_taken_as_resolved": "12%"}, "Young's modulus": {"bar": "missed, with an error in a change of 21% (23% among films), against a bar of 11% and 64% for predicting no change", "least_change_taken_as_resolved": "26%"}, "refractive index": {"bar": "missed, with an error in a change of 4.1% among films, against a bar of 3.5% and 19% for predicting no change", "least_change_taken_as_resolved": "7%"}, "dielectric constant κ": {"bar": "missed, with an error in a change of 37% (45% among films), against a bar of 15% and 90% for predicting no change", "least_change_taken_as_resolved": "57%"}, "Tauc gap": {"bar": "missed, with an error in a change of 23%, against a bar of 9% and 39% for predicting no change", "least_change_taken_as_resolved": "26%"}, "mean bond length": {"bar": "missed, with an error in a change of 2.7% among films, against a bar of 2% and 22% for predicting no change", "least_change_taken_as_resolved": "4%"}, "mean coordination number": {"bar": "missed, with an error in a change of 13% (15% among films), against a bar of 10% and 69% for predicting no change", "least_change_taken_as_resolved": "17%"}}}, "density_g_per_cm3": {"mean": 2.483, "standard_error": 0.035, "cells": 6}, "youngs_modulus_gpa": {"mean": 44.586, "standard_error": 2.005, "cells": 6}, "refractive_index": {"mean": 1.488, "standard_error": 0.008, "cells": 4}, "static_dielectric_constant": {"mean": 3.962, "standard_error": 0.047, "cells": 4}, "tauc_gap_ev": {"mean": 6.297, "standard_error": 0.255, "cells": 4}, "mean_coordination": {"mean": 3.703, "standard_error": 0.008, "cells": 6}, "mean_bond_length_angstrom": {"mean": 1.594, "standard_error": 0.002, "cells": 6}, "formation_energy_ev_per_atom": {"mean": -2.516, "standard_error": 0.007, "cells": 6}, "reuss_lower_bound_on_youngs_modulus_gpa": 38.758, "neighbours": {"B": {"O": {"number": 3.0, "median_distance_angstrom": 1.369}}, "Ge": {"O": {"number": 4.019, "median_distance_angstrom": 1.745}}, "O": {"B": {"number": 0.481, "median_distance_angstrom": 1.369}, "Ge": {"number": 0.55, "median_distance_angstrom": 1.745}, "Si": {"number": 0.969, "median_distance_angstrom": 1.62}}, "Si": {"O": {"number": 3.989, "median_distance_angstrom": 1.62}}}, "spectrum": {"note": "Near and below the gap it includes the defect states that so fast a quench leaves.", "photon_energy_ev": [5.3, 5.8, 6.3, 6.8, 7.3, 7.8, 8.3, 8.8, 9.3], "epsilon_2": [0.0, 0.003, 0.013, 0.053, 0.216, 0.422, 0.651, 0.72, 0.774]}, "notes_on_the_results": {"remarks": ["HSE06's highest filled and lowest empty levels at Γ, which may be a defect's, lie 6.32, 6.52, 6.26, 5.45 eV apart in the cells. It puts the six levels on each side of the gap 1.36 eV further apart, on average, than r²SCAN does.", "Tauc's line is fitted to the cells' mean r²SCAN spectrum of independent electrons, raised by that much, where α is 30,000 to 100,000 cm⁻¹. α first reaches 10,000 cm⁻¹ at 6.80 eV and 100,000 cm⁻¹ at 7.85 eV.", "The cells' own indices are 1.507, 1.480, 1.491, 1.473, and those cells' mean density is 2.451 g/cm³."]}, "run_times": ["melt and quench on the learned potential PET-MAD-S 1.6 (with VASP's single points, to correct its pressure), 6 runs (97 to 102 atoms): 5,561 to 10,112 s each on 4 vCPUs (AMD EPYC, Intel Xeon).", "r²SCAN+rVV10 relaxation in VASP, 6 runs (97 to 102 atoms): 542 to 1,590 s each on 16 vCPUs (AMD EPYC).", "r²SCAN response to a field in VASP, 4 runs (97 to 102 atoms): 1,393 to 2,199 s each on 16 vCPUs (AMD EPYC, Intel Xeon).", "r²SCAN response to a field in VASP (again, by damped steps, as the Born charges had missed their sum rule), 3 runs (97 to 100 atoms): 1,505 to 3,624 s each on 16 vCPUs (AMD EPYC, Intel Xeon).", "r²SCAN+rVV10 force constants in VASP, 4 runs (97 to 102 atoms): 1,183 to 2,213 s each on 16 vCPUs (AMD EPYC).", "r²SCAN+rVV10 elastic constants in VASP, 6 runs (97 to 102 atoms): 1,456 to 2,553 s each on 16 vCPUs (AMD EPYC, Intel Xeon).", "HSE06 levels in VASP, 4 runs (97 to 102 atoms): 198 to 438 s each on 16 vCPUs (AMD EPYC).", "r²SCAN optical spectrum in VASP, 4 runs (97 to 102 atoms): 555 to 1,116 s each on 16 vCPUs (AMD EPYC, Intel Xeon)."]}